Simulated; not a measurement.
{"formula": "ZrMn2CP", "space_group": "Cmcm", "property": "magnetocrystalline anisotropy and orbital moments", "method": {"name": "r²SCAN with spin–orbit coupling, in the projected form, by second variation, summed by tetrahedra, without the spins' canting", "program": "dft", "known_error": "On 20 ferromagnetic metals in our tests, given their measured structures and orders, it had the measured easy direction for 16 and the anisotropy constant within a factor of two for 10, but another order can reverse its sign. r²SCAN has no unique form for spins that can tilt. On 60 random magnets with small cells, in the DFT code but with smearing, older PAW data and coarser k-meshes, the spin–orbit part in its multicollinear form, which we trust less, differed from the projected form's by a median of 21%, and had the other sign for 6."}, "notes": ["The anisotropy is for 0 K, and includes the dipolar energy. We haven't tested the orbital moments against measurements.", "The remaining notes are on the crystal's structure and ground state.", "r²SCAN can give a metal moments that are too large, or that the real one lacks, and can choose the wrong order."], "structure": {"cell": {"a": 3.436, "b": 10.865, "c": 6.766}, "sites": [["Zr", "4c", 0, 0.4681, 0.25], ["Mn", "8f", 0, 0.1669, 0.0553], ["C", "4a", 0, 0, 0], ["P", "4c", 0, 0.7411, 0.25]], "relaxed_in": "r²SCAN", "starting_structure": "a calculated one, made by putting other elements into a structure from the Materials Project or the Crystallography Open Database and relaxing it with the learned potential PET-OMat"}, "values": {"anisotropy_constant_MJ_per_m3": 0.55, "anisotropy_energy_meV_per_magnetic_atom": 0.11, "easy_axis": "a", "hard_axis": "c", "direction_is_clear_of_the_k_point_error": true, "orbital_moments_μB": {"spins along a": {"Mn": 0.011}, "spins along b": {"Mn": 0.018}}}, "ground_state": {"method": "r²SCAN", "program": "dft", "energy_above_hull_meV_per_atom": 66, "magnetic_order": "antiferromagnetic"}, "notes_on_the_results": {"notes": ["In the calculated order, spins are parallel out to 2.60 Å, and opposed in all of the Mn–Mn pairs at 2.63 Å and in none at 3.44 Å. The real crystal's pattern can be another.", "Spin–orbit coupling is added to the collinear state by second variation. In r²SCAN the spin moments within atomic spheres are Mn ±2.03 μB.", "The easiest direction is a. Spins along b cost 0.108 meV per magnetic atom more, and along c, the hardest, 0.221. The barrier between the first two is K = 0.55 MJ/m³, to within about 0.03 from the k-points and how they are summed.", "In meV per magnetic atom, the energy along b less that along a is made of +0.088 from spin–orbit coupling in second variation with smearing, +0.003 from removing the smearing and +0.017 from the dipolar fields between the atoms (without a sample's shape). Half the change in each element's spin–orbit energy is Zr −0.001, Mn +0.086, C +0.000, P +0.001. That splits what two elements cause together equally between them, and would add up to the first part if second order were exact.", "Orbital moments are means over a site's atoms, projected on orthogonalised (Löwdin) atomic orbitals, in second variation, and positive where parallel to the atom's spin.", "The dipolar part is summed over the spin density of the run without spin–orbit coupling. It leaves out each atom's field on itself, taking an atom to be all the points that lie nearest to it. With touching spheres as the atoms, it would be +0.027 meV per magnetic atom, in place of +0.017.", "In its projected form, r²SCAN sees the spin density only along the direction that is being tested, so a tilt of the spins away from that direction has no exchange field. Symmetry lets the spins cant when they lie along some of these directions. The projected form leaves out the energy of that canting, which can exceed the whole anisotropy, and reverse its sign.", "The finest k-mesh has 1,296 points. The directions' energies are summed on it by tetrahedra, which have no smearing but converge more slowly with the k-mesh. The density, the spin and orbital moments and the elements' shares have a Gaussian smearing of 0.1 eV. The PAW data and the cutoff, of 528 eV, are the defaults of the DFT code."]}, "run_times": {"this_property": ["r²SCAN single point (20 atoms, 162 k-points, spin-polarised): 30 s on 8 vCPUs (Intel Xeon).", "NumPy and SciPy, dipolar sum over the spin density: 6 s on 8 vCPUs (Intel Xeon).", "r²SCAN single point with force-theorem magnetic anisotropy, continued from the converged state (20 atoms, 162 k-points, 1,296-point k-mesh for the non-self-consistent bands, spin-polarised): 4.2 min on 8 vCPUs (Intel Xeon).", "Together these used 38 vCPU-minutes."]}}